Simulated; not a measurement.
{"formula": "Ge4Se9", "space_group": "Pca2_1", "property": "point defect", "of": {"defect": "As on Se's site", "site": ["Se", "4a", 0.149, 0.2954, 0.0922]}, "method": {"name": "r²SCAN+rVV10 supercell at one k-point, searched from several starting structures in PBEsol, corrected for its size, and set against HSE06's band edges, with the energies of the states that are stable or nearly so from a larger supercell of 208 atoms", "program": "VASP 6.6.1, with our DFT code for the band edges and the permittivity, and pydefect 0.10.1 for the correction", "known_error": "Twenty-four acceptors' levels were 0.26 eV from measured ones on average, and mostly too deep; formation energies were 0.5 eV off for Schottky and Frenkel pairs, nearly all in halides, and a like calculation of neutral oxygen vacancies was 0.8 eV off; those tests had no larger supercell, with which 21 acceptors' error fell from 0.22 to 0.16 eV."}, "notes": ["Only the nearest neighbours are listed, so longer bonds may be left out. An element's sites are numbered in the order in which the structure lists them.", "The remaining notes are on the crystal's structure and ground state.", "The gap in r²SCAN+rVV10 is typically 20 to 30% too narrow, by our tests."], "caution": "Some of these results are doubtful; see the notes after them.", "values": {"host_band_gap_eV": 2.27, "stable_charges": [1, 0, -1], "transition_levels": [{"charges": "+1/0", "above_valence_band_eV": 0.65, "below_conduction_band_eV": 1.62}, {"charges": "0/-1", "above_valence_band_eV": 1.36, "below_conduction_band_eV": 0.91}], "formation_energy_with_fermi_level_at_valence_band_top_eV": {"+1": 0.88, "0": 1.53, "-1": 2.89}, "formation_energy_with_fermi_level_in_mid_gap_eV": 1.53, "growth_for_these_energies": {"favours_the_defect": "most", "chemical_potentials_from_elements_at_0_K_eV": {"As": -0.34, "Se": 0.0}, "in_equilibrium_with": ["the phases into which the crystal would decompose, in its place", "solid GeSe₂ from the Materials Project", "solid As₂Se₃ from the Materials Project"]}, "unpaired_electrons": {"+1": 0, "0": 1, "-1": 0}, "capture_of_a_carrier": {"charge_before": -1, "captures": "hole", "zero_phonon_line_eV": 1.37, "relaxation_energy_eV": 0.26, "mean_phonon_energy_meV": 28, "huang_rhys_factor": null, "classical_barrier_to_nonradiative_capture_eV": 1.18, "emission_peak_if_radiative_eV": 1.11, "emission_width_at_300_K_eV": 0.29}}, "structure": {"cell": {"a": 17.842, "b": 7.03, "c": 12.094}, "sites": [["Ge", "4a", 0.0418, 0.1752, 0], ["Ge", "4a", 0.145, 0.6793, 0.498], ["Ge", "4a", 0.1691, 0.8101, 0.9217], ["Ge", "4a", 0.2261, 0.308, 0.934], ["Se", "4a", 0.0082, 0.329, 0.8312], ["Se", "4a", 0.0436, 0.8386, 0.9793], ["Se", "4a", 0.0525, 0.7569, 0.6317], ["Se", "4a", 0.1093, 0.8286, 0.3295], ["Se", "4a", 0.149, 0.2954, 0.0922], ["Se", "4a", 0.1466, 0.341, 0.4809], ["Se", "4a", 0.1774, 0.5366, 0.8083], ["Se", "4a", 0.2157, 0.0538, 0.8058], ["Se", "4a", 0.2432, 0.7878, 0.0811]], "relaxed_in": "r²SCAN+rVV10", "starting_structure": "a measured one from the Crystallography Open Database"}, "ground_state": {"method": "r²SCAN+rVV10", "program": "our DFT code", "energy_above_hull_meV_per_atom": 6, "magnetic_order": "none"}, "notes_on_the_results": {"notes": ["Charges from +1 to −1 were calculated, in a supercell of 104 atoms whose images lie 14.0 Å apart. There, at one mean-value k-point, away from Γ, VASP relaxed 61 defect structures with PBEsol, and then, with r²SCAN+rVV10, the best at each charge that the defect held. A relaxation stops, often at its first step in the second functional, once it is predicted to gain under 4 meV more in the first or 8 meV in the second, and that gain is counted. One that runs out of steps may have up to 50 meV left. The size correction (after Kumagai and Oba) uses a static permittivity taken as 5.4 to 10.0 by axis. In our DFT code's perturbation theory with r²SCAN a polar vibration is too near zero in frequency to fix the permittivity, and that vibration is taken as real and very soft. Each of three sites of Se had its own search through the charges. The numbers here are for the site Se5, on which the defect costs least in r²SCAN+rVV10, to within 0.05 eV, at a charge of 0. Of the nine sites that Se has, only three were calculated.", "Aligned by the mean electrostatic potential, HSE06's valence-band top lies 0.30 eV below r²SCAN+rVV10's, and its conduction-band bottom 0.29 eV above r²SCAN+rVV10's, whose gap is 1.69 eV with the supercell's settings. Unless it is said below, a deep level stays put while those edges move, so its depth changes by that edge's shift.", "With r²SCAN+rVV10, VASP also relaxed the states that are stable or nearly so in a larger supercell, of 208 atoms whose images lie 18.5 Å apart, and corrected them likewise. That changed their energies by −0.07 eV at +1, −0.02 eV at 0 and −0.02 eV at −1. The results include those changes, while the structures, the relaxation that follows a capture and any other state's energy are the first cell's. Counting from the valence-band top, the first cell alone gave (+1/0) at 0.59 eV; (0/−1) at 1.37 eV.", "At a charge of −1, it has 2 Ge at 2.35 Å, where Se had 2 Ge at 2.36 Å. At a charge of 0, with one unpaired electron and 67% of the atoms' spin on one As, it has 2 Ge at 2.42 Å, where Se had 2 Ge at 2.36 Å. At a charge of +1, it has 1 Se at 2.43 Å and 2 Ge at 2.46 Å, where Se had 2 Ge at 2.36 Å, and lies 1.0 Å off the site, and one Ge atom has moved 1.0 Å off its site.", "These energies put the crystal 6 meV per atom above its competing phases of other formulas, which is within the functional's error, so it is taken as level with them, which narrows the chemical potentials' range or fixes them.", "At a charge of −1 the defect can capture a hole from the valence-band top, which frees 1.37 eV. The atoms then move, by 5.7 amu^½ Å in mass-weighted distance, and give 0.26 eV to phonons, so the emission peaks at 1.11 eV. Of that relaxation, 0.05 eV is the correction for the cell's size, mostly for the ions' polarisation beyond it. The motion and its forces are only those within the cell. By the forces that set off that motion, the phonons' mean energy is 28 meV, and so the Huang–Rhys factor is 9.1. That makes the band 0.20 eV wide at half its height in the cold, and 0.29 eV at 300 K. The two states' parabolas cross 1.2 eV up, which is the classical barrier to capture without light. Any error in HSE06's gap passes into these energies. Stiff modes rule the phonons' mean energy, and far softer ones the atoms' motion, so that Huang–Rhys factor can't be trusted. The hole is taken from its band's edge, though by this method it first traps itself in this crystal, by 0.16 eV, which would lower the zero-phonon line by as much. In our tests in GaN, this method's emission peaks were 0.15 to 0.9 eV too low.", "The levels on the other sites are only for information, and are from r²SCAN+rVV10's energies in the first supercell, counted from HSE06's valence-band top. On Se7 it costs 0.18 eV less in mid-gap, and has (+1/0) at 0.85 eV; (0/−1) at 0.87 eV. On Se6 it costs 0.07 eV more in mid-gap, and has (+1/0) at 0.56 eV; (0/−1) at 1.37 eV."]}, "run_times": {"this_property": ["Our DFT code, r²SCAN single point (52 atoms, 8 k-points): 72 s on 4 vCPUs (AMD EPYC).", "Our DFT code, r²SCAN single point (52 atoms, 36 k-points): 72 s on 16 vCPUs (AMD EPYC).", "Our DFT code, r²SCAN single point with band energies, 3 runs (52 atoms): from 37 s (8 k-points, bands at 4 k-points) to 88 s (8 k-points, bands at 27 k-points) on 16 vCPUs (AMD EPYC), summing to 2.9 min.", "Our DFT code, HSE06 single point (52 atoms, 4 k-points): 8.1 min on 32 vCPUs (AMD EPYC).", "Our DFT code, r²SCAN DFPT Γ-point phonons, permittivity and Born charges with their ground state (52 atoms, 12 k-points, further k-points of its own for the field's response): 16 min on 16 vCPUs (AMD EPYC).", "pydefect, finite-size charge corrections, 61 runs: 2 to 4 s each on 4 vCPUs, summing to 2.7 min.", "Its runs, timed or not, include those on the perfect crystal, and any on an element, but not those behind its hull of competing phases."]}}